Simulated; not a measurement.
{"formula": "Sr2CuNiN2", "space_group": "Pmmm", "property": "Bader charges", "method": {"name": "r²SCAN, with Bader's analysis of the density", "program": "our DFT code", "known_error": "In our tests on over 100 crystals, our DFT code's and VASP's mean charges of an element differed by 0.01 e in the median, and by about 0.3 e at most, in perchlorates, where our DFT code's match a calculation with all the electrons."}, "notes": ["Sites are numbered by element in the order of the structure's list, and are given only where an element's atoms differ by 0.05 e or more.", "A Bader charge is not an oxidation state: in a salt it's usually smaller, and in an alloy it also counts how the atoms share the space.", "Our own script averages the atoms' charges, and gives any maximum of the density on a bond between two like atoms of a non-metal or metalloid to those atoms.", "Electrons between the atoms, as in an electride, count as an atom's unless the density has a maximum there."], "structure": {"cell": {"a": 3.573, "b": 3.744, "c": 7.595}, "sites": [["Sr", "2q", 0, 0, 0.2494], ["Cu", "1f", 0.5, 0.5, 0], ["Ni", "1h", 0.5, 0.5, 0.5], ["N", "1b", 0.5, 0, 0], ["N", "1g", 0, 0.5, 0.5]], "relaxed_in": "r²SCAN", "starting_structure": "a calculated one, made by putting other elements into a structure from the Materials Project or the Crystallography Open Database and relaxing it with the learned potential PET-OMat"}, "values": {"mean_charges_e": {"Sr": 1.42, "Cu": 0.2, "Ni": 0.07, "N": -1.55}, "charges_of_unlike_sites_e": {"N1": -1.62, "N2": -1.47}, "mean_basin_volumes_Å3": {"Sr": 17.7, "Cu": 18.3, "Ni": 19.0, "N": 14.4}}, "ground_state": {"method": "r²SCAN", "program": "our DFT code", "energy_above_hull_meV_per_atom": 27, "magnetic_order": "none"}, "run_times": {"this_property": ["Our DFT code, r²SCAN single point with Bader charges (6 atoms, 880 k-points): 28 s on 4 vCPUs (AMD EPYC)."]}}